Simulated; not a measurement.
{"formula": "ScFeC", "space_group": "Cmmm", "property": "orbital make-up of the electronic states", "method": {"name": "r²SCAN, with Löwdin's projections of the states", "program": "our DFT code", "known_error": "In our tests on 61 crystals, our DFT code and VASP agreed within 0.05 eV on a centre and 1 point on a share nine times in ten, but another choice of orbitals often changes a share by 10 to 60% of itself, and typically moves a centre by 0.1 eV, or by 0.3 for an early metal's d and 0.7 for a metal's p."}, "notes": ["Our DFT code projects the states on free atoms' orbitals, made orthogonal by Löwdin's method, and our own script averages over energy, so counts and shares are approximate.", "A shell's centre is the mean energy of the middle 80% of its filled states, over all its element's atoms, and its marks are the means around their 10% and 90% points. Its count includes its share of the bonds, so a formally empty shell has one too.", "Energies are from the Fermi level, and states are counted down to −12 eV, or −17 for Sc 3d and C 2p. A shell may have gaps between its marks, so its centre is a mean and needn't be a level. Weight in a distant band can pull a mark far out, and the centre too.", "Densities of states are of both spins, and are converged to about 5%, except beside narrow peaks and in dips. Those at the Fermi level are averaged over about 0.1 eV, so beside a steep edge they take in its tail.", "The rest of the states lies in shells that aren't named, such as most elements' outer s, or in no orbital, as between the atoms. Most metals' empty p shells aren't projected on, so their neighbours' counts and shares take in part of that weight.", "The d shell of Sc is wide enough to take in part of the neighbours' states, so its weight in the filled states and at the Fermi level can be too high.", "The remaining notes are on the crystal's structure and ground state.", "r²SCAN puts the magnetic metals Cr, Fe and Co too low in energy beside many of their compounds, so one that has been made can seem unstable, most of all where that element is among its competing phases.", "r²SCAN can give a metal moments that are too large, or that the real one lacks, and can choose the wrong order."], "caution": "The crystal's structure or ground state is in some doubt; see the notes after the results.", "values": {"filled_shells": {"Sc 3d": {"electrons_per_atom": 1.9, "centre_eV": -2.41, "lower_mark_eV": null, "upper_mark_eV": -0.4}, "Fe 3d": {"electrons_per_atom": 6.7, "centre_eV": -2.65, "lower_mark_eV": -5.1, "upper_mark_eV": -0.6}, "C 2p": {"electrons_per_atom": 3.5, "centre_eV": -3.93, "lower_mark_eV": -5.7, "upper_mark_eV": -1.5}}, "states_at_the_fermi_level_per_eV_per_atom": 0.46, "mean_states_per_eV_per_atom_in_ranges_from_the_fermi_level": {"−1.5 to 0 eV": 0.64, "−0.3 to 0 eV": 0.49, "0 to 0.3 eV": 0.43, "0 to 1.5 eV": 0.72}, "shares_at_the_fermi_level_percent": {"Fe 3d": 45, "Sc 3d": 35, "C 2p": 9, "the rest": 11}, "states_at_the_fermi_level_per_eV_per_atom_of_its_element": {"Sc 3d": 0.48, "Fe 3d": 0.62, "C 2p": 0.12}}, "structure": {"cell": {"a": 6.18, "b": 7.897, "c": 3.138}, "sites": [["Sc", "4i", 0, 0.2971, 0], ["Fe", "4h", 0.1957, 0, 0.5], ["C", "2a", 0, 0, 0], ["C", "2c", 0.5, 0, 0.5]], "relaxed_in": "r²SCAN", "starting_structure": "a calculated one from the Alexandria database"}, "ground_state": {"method": "r²SCAN", "program": "our DFT code", "energy_above_hull_meV_per_atom": 161, "magnetic_order": "antiferromagnetic"}, "notes_on_the_results": {"notes": ["Part of Sc 3d lies far down, among the s bands, which pull its lower mark down to −7.5 eV, so that isn't given as a value.", "Within 1.5 eV of the Fermi level the density of states, per eV and atom and averaged over about 0.1 eV, is highest (0.93) at the lower end of that range. Within 1.5 eV of the Fermi level it is lowest (0.40) at +0.10 eV.", "The remaining notes are on the crystal's structure and ground state.", "In its magnetic order, a distortion shifts atoms by up to 0.02 Å, which is averaged out in the structure that is given."]}, "run_times": {"this_property": ["Our DFT code, r²SCAN single point with density of states (24 atoms, 6×6×6 k-mesh, 11×11×11 k-mesh for the density of states, spin-polarised): 1.8 min on 16 vCPUs (AMD EPYC)."]}}